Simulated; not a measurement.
{"formula": "YAgTeS", "space_group": "R-3m", "property": "spin–orbit splittings at the band edges", "method": {"name": "r²SCAN with spin–orbit coupling", "program": "dft", "known_error": "In our tests on 11 semiconductors with no atom heavier than tellurium, r²SCAN's split-off energies were typically 5% under the measured ones (in Carrier and Wei, arXiv:cond-mat/0403409), while its gaps are usually too narrow, and its spin splittings have had only one test against measurement (Sakano et al., arXiv:1205.3005)."}, "notes": ["The bands, and so the gap, were made self-consistent with spin–orbit coupling, with no atom moved.", "The crystal has an inversion, which with time reversal keeps every level twofold, so no band's spins are split.", "Coordinates of k are in the reciprocal axes of the conventional cell.", "The remaining notes are on the crystal's structure and ground state.", "r²SCAN+rVV10 puts Cu's and Ag's filled d levels too high, so such a compound's gap is typically 0.6 to 1.1 eV too narrow, and can close.", "With spin–orbit coupling a gap in r²SCAN+rVV10 is usually too narrow, so it needn't be nearer the real one than the gap without."], "structure": {"cell": {"a": 4.49, "c": 34.896}, "sites": [["Ag", "6c", 0, 0, 0.1886], ["Y", "6c", 0, 0, 0.3836], ["Te", "6c", 0, 0, 0.1076], ["S", "6c", 0, 0, 0.3039]], "relaxed_in": "r²SCAN+rVV10", "starting_structure": "a calculated one from the Alexandria database"}, "values": {"r²SCAN_gap_without_the_coupling_eV": 1.77, "r²SCAN_gap_with_the_coupling_eV": 1.56, "valence_top_at": "zone-boundary point k = (0, 0, 1.5)", "conduction_bottom_at": "near k = (0.29, 0.29, 0)", "valence_spin_splitting_meV": 0, "valence_spin_splitting_coefficient_α_eV_Å": 0, "conduction_spin_splitting_meV": 0, "conduction_spin_splitting_coefficient_α_eV_Å": 0}, "ground_state": {"method": "r²SCAN+rVV10", "program": "dft", "energy_above_hull_meV_per_atom": 28, "magnetic_order": "none"}, "notes_on_the_results": {"notes": ["Without the coupling, neither edge is a threefold level that lies clear of the other bands, so no split-off energy is given."]}, "run_times": {"this_property": ["r²SCAN single point, 2 runs (8 atoms): 5 s (50 k-points) and 9 s (242 k-points) on 4 vCPUs (AMD EPYC).", "r²SCAN single point with band energies, 5 runs (8 atoms, 50 k-points): from 7 s (bands at 18 k-points) to 13 s (bands at 24 k-points) on 4 vCPUs (AMD EPYC), summing to 49 s.", "r²SCAN+SOC single point with band energies (8 atoms, 50 k-points, with a search for the band edges over many further k-points): 11 s on 16 vCPUs (AMD EPYC).", "Together these used 7.1 vCPU-minutes."]}}